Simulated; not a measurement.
{"film": "amorphous In–W–Zn oxide (In:W:Zn = 3:1:2)", "defect": "a proton", "series": "Protons in whole cells of amorphous oxides, from film to film", "method": "Plane-wave PAW DFT in our DFT code, at the one k-point (¼, ¼, ¼) and at the film's own fixed lattice. r²SCAN found the structures, with the middle of a smooth cutoff at 330 eV in the searches and then at 540 eV. HSE06, DD-PBE0 and HISS are single points at those structures, at 510 eV. DD-PBE0 has 1/ε∞ = 0.254 of exact exchange, by the film's calculated ε∞, and HISS is a double range-separated hybrid. An even number of electrons was relaxed without spin, and then tested for a lower magnetic state in r²SCAN, but in the hybrids' single points only where W has about a fifth or more of r²SCAN's highest filled level. \"HSE06, relaxed\" has each structure converged again in HSE06. The search alone was at the k-point (½, ½, ½). A site is named by the metals about its O in the perfect film. The proton was relaxed from three starts on every O, and from more on the lower ones, with no anneal of the film. The hydride was relaxed in holes throughout the cell, and again about the lowest. No search was made for single electrons on one or two W ions, which r²SCAN may not hold. A minimum or a hop wasn't kept if its atoms that move over 0.5 Å are 20 or more, and form a chain across the cell, and so join their own images. A glass can relax for good when it's disturbed. So at low or limiting minima the defect was undone and the film relaxed, and any gain of over 0.05 eV was added back there, and at each minimum that is nearer to that film than to the first. That test can miss a gain, so a low site may still owe some of its depth to one. It can also find a gain that a form hadn't taken, which puts that form too high. At −1, H was also searched throughout the cell as a hydroxyl beside two electrons that metals trap, mostly by drawing two metals together as the O between them made way, or by making room for a lone pair on any Sn, Sb or Ge. That search was at (¼, ¼, ¼), and passed over any form whose undoing left the glass itself lower. Each such form has its own correction for images. It had no hops, so how fast it arises is unknown. Hops between those minima were then tried in rounds, the likeliest to carry the flow first, by nudged elastic bands or from guessed saddles, and each saddle was converged and relaxed down both sides. It gets the lesser of their gains, and lies no lower than either. A converged elastic band also joins its own ends, at its top, and a low one that failed to was run longer, with twice the images. A band can step over a narrow saddle or a gain, or pass through a minimum or a hop that spans the cell, and so may join its ends too low. The search paired only minima whose O lie within 3.5 Å in the perfect film, and tried at most two hops between two O. But the film can shift two O together, so a last stage also allowed pairs whose O lie further apart, and any hop that was guessed to be low. It tried those that were likely to lower the way across, in up to six rounds. The long-range barrier is the top of the lowest way that was found from a site to its own periodic image, over the cell's lowest site, without the zero-point energy. The diffusivity D is that of one defect in equilibrium on the whole periodic network, as the mean of three axes. The search aims at the lowest way in any direction, so D is often that of one channel, which repeats from cell to cell. Rates are from harmonic transition-state theory with quantum modes and no thermal expansion, times Skodje and Truhlar's tunnelling factor for a parabolic barrier. A prefactor is one saddle's rate divided by exp(−barrier/kT), so it includes the zero-point energy, which the barrier leaves out. Every method's rate has r²SCAN's prefactor, in which any other mode within 15 cm⁻¹ of zero counts as 15. The modes are the whole cell's, at the search's settings. A site's share of the time includes its vibrations' free energy, and a rate from the lowest site counts only for that site's share. Only the sites and saddles that matter most were converged at 540 eV, and have their own hybrids and modes. The rest keep the search's energies, moved as those moved on average, though a hybrid can reorder them by a few tenths of an eV. A step's free energy is never taken as lower than that of either end. Where unconverged minima more than halved D in that way, the weightiest were converged too. A missed hop would make D too low, and a missed deeper site too high. A real film also has rarer and deeper sites than one cell, and other defects that trap, so fewer defects should move more slowly there. A formation energy has the Fermi level at the same method's conduction edge, with the atoms at rest, counts O from ½O₂ and H from ½H₂, and has Kumagai and Oba's correction for a charge's images, as the mean over the cell's converged structures at that charge. The level is the Fermi level at which the lowest forms that were found at the two charges tie, wherever they lie in the cell. It's counted from that edge, so one in the gap is negative. D at the edge is for the Fermi level at the conduction edge, if the proton freely becomes the cell's lowest hydride or, where that was searched, its lowest hydroxyl beside two trapped electrons, which are assumed not to move. It counts H's own three modes in each. A hydride can in fact hop, which may raise it by several decades where the (+1/−1) level is in the gap, while a lower form at −1 would lower it. A metal counts as bonded to O and to H within 2.65 and 2.45 Å for In, 2.55 and 2.25 Å for W and 2.5 and 2.25 Å for Zn. A bond to O is broken or made if it passes that by 0.15 Å on both sides.", "film's_making": "The film is modelled by 6 cubic and periodic cells of 155 atoms, with no surface and no hydrogen of their own. They're fully oxidised (In at +3, W at +6, Zn at +2), so no cation dopes them, and they have no carriers. A learned potential cooled each from a melt, at 30 K/ps from 1,900 to 700 K, at no pressure. Its cations began mixed at random, and cells so small can't show whether they would separate. r²SCAN relaxed the cells to zero pressure, though a cube keeps a shear stress, mostly of 1 to 2 GPa, and aged them: it put a vacancy (neutral, and +2) or a proton at each O, or a hydride beside each metal atom, relaxed, undid that and relaxed again, and kept forms that were over 0.04 eV lower with no O–O or metal–metal bond. A wider search can still find lower ones. A sputtered or ALD film isn't made so, and its structure may differ.", "known_errors": "The following tests are of the same methods in amorphous In–Ga–Zn oxides, and not in this film. In six cells of different compositions, r²SCAN's search went on with more starts at every O and about 70% more hops, but within its limits on which minima it pairs. That moved the barrier by at most 0.04 eV (3%), and D at 300 °C by at most 0.4 of a decade. An anneal by a learned potential, of 32 ps at up to 900 K, then led to a deeper site in two, by 0.12 and 0.18 eV (9 and 15% of the barrier, and about a decade in D), or in all six, by up to 0.5, if changes that span the cell count. In 14 cells the lowest site and the two weightiest saddles were converged again in a cell eight times as large, in r²SCAN at the lower cutoff and with no new search. The heights of 27 saddles moved by 0.12 eV (root mean square; 9% of the mean barrier), and by up to 0.3, while 1 didn't converge. None of those cells was of lowered density. Some of a site's depth in a hybrid may be a gain of the film's that r²SCAN lacks. The remaining tests were of single hops in such films. At the full cutoff and with opposite finite differences, 12 hops' r²SCAN prefactors moved by 0.08 of a decade (root mean square; 20%), but the harmonic approximation itself wasn't tested. At the same structures, 31 r²SCAN barriers differed in VASP by 0.05 eV (root mean square; 6%). Against the RPA at the same structures, 36 barriers of defects with H were on average 12% lower in r²SCAN, and 7 to 8% in HSE06 and DD-PBE0, while HISS's scattered by 12%. For 24 of bare vacancies, the root mean square difference was 5% in HSE06 and DD-PBE0, 10% in r²SCAN and 14% in HISS.", "lab_check": "Nothing that this method gives for defects in this film has been checked against measurements. Against six measured amorphous oxides with Sn or Mg, HSE06's gaps were on average 31% too narrow, and HISS's and DD-PBE0's 12 and 15% off (root mean squares). What follows is of the same method in oxides of In, Ga and Zn alone. For H⁺ in crystalline In₂O₃, HSE06's diffusivity at 450 °C was 6 times the measured one, within our bar of 30 times, but its activation energy was 44% (0.21 eV) too high, which misses our bar of 25%. In amorphous InGaZnO₄, HSE06's diffusivity (a geometric mean of eight cells) was off from four measured ones by a factor of 12 (from the logarithms' root mean square), within the bar of 30, being about 12 times too low at 100 °C and 19 times too high at 400. Its activation energy was 54% (0.44 eV) over the slope through those four, which misses the bar of 25%, and the other methods' were 46 to 68% over. The search was widened after the first comparison, in which HSE06 had a factor of 14 and 61%. The four are from one study, by way of a later paper's figure, of films rich in H whose ratio we took to be 1:1:1, and don't lie on one line: deuterium's slope up to 200 °C is 0.89 eV, and H's from 300 °C is 1.29. In crystalline ZnO, where we set no bar as measured slopes disagree, HSE06's diffusivity at 300 °C was about 85 times two measured ones, which traps may lower. Models of films' anneals and transistors' drift that were built on like calculations have missed their tests against measurements.", "cell": {"name": "cell 5", "atoms": "In30 W10 Zn20 O95", "side_Å": 12.56, "film's_density_g/cm³": 6.67, "defects_per_cm³": "5e+20"}, "search": "426 relaxations and 360 tried hops gave 317 minima and 288 saddles that were kept. Of those, 6 sites and 7 tops were converged at 540 eV and kept, which in r²SCAN at 300 °C have 99% of the defect's time and 92% of the resistance. The main ones are given.", "lowest_sites": [{"site": "O 71 (In2Zn)", "hydrogen": [{"nearest_O_Å": 0.972, "next_O_Å": 2.33, "between_those_O_Å": 2.82, "nearest_O's_metals": "Zn at 2.03 Å (4 O), In at 2.24 Å (6 O), In at 2.40 Å (6 O)", "Bader_charge_e": 0.61}], "film's_change": {"furthest_move": "O by 0.38 Å"}, "over_the_lowest_eV": {"r²SCAN": 0.0, "HSE06": 0.0, "DD-PBE0": 0.0, "HISS": 0.01, "HSE06, relaxed": 0.02}, "share_of_the_defect's_time_in_r²SCAN": {"100 °C": "34%", "400 °C": "26%"}}, {"site": "O 71 (In2Zn)", "hydrogen": [{"nearest_O_Å": 0.972, "next_O_Å": 2.22, "between_those_O_Å": 2.75, "nearest_O's_metals": "Zn at 2.02 Å (4 O), In at 2.23 Å (6 O), In at 2.41 Å (6 O)", "Bader_charge_e": 0.61}], "film's_change": {"furthest_move": "O by 0.46 Å", "bonds_made": "1 Zn–O"}, "over_the_lowest_eV": {"r²SCAN": 0.01, "HSE06": 0.01, "DD-PBE0": 0.01, "HISS": 0.04, "HSE06, relaxed": 0.0}, "share_of_the_defect's_time_in_r²SCAN": {"100 °C": "49%", "400 °C": "42%"}}, {"site": "O 126 (In2Zn)", "hydrogen": [{"nearest_O_Å": 0.989, "next_O_Å": 1.62, "between_those_O_Å": 2.6, "nearest_O's_metals": "Zn at 1.94 Å (4 O), In at 2.23 Å (6 O), In at 2.28 Å (6 O)", "Bader_charge_e": 0.63}], "film's_change": {"furthest_move": "O by 0.25 Å", "bonds_made": "1 In–O"}, "over_the_lowest_eV": {"r²SCAN": 0.04, "HSE06": 0.0, "DD-PBE0": 0.0, "HISS": 0.0, "HSE06, relaxed": 0.02}, "share_of_the_defect's_time_in_r²SCAN": {"100 °C": "7%", "400 °C": "9%"}}], "lowest_way_across_in_r²SCAN": {"steps": 10, "sites": "O 126 (In2Zn), O 88 (In2W), O 146 (WZn), O 97 (InZn2), O 139 (In3Zn), O 124 (In3), O 126 (In2Zn)"}, "limiting_steps": [{"step": "the proton turns on its O", "top": "a saddle", "sites": ["In2W"], "H_moves_Å": 2.29, "film's_change": {"furthest_move": "O by 0.39 Å", "bonds_made": "1 In–O"}, "hydrogen": [{"nearest_O_Å": 0.976, "next_O_Å": 2.22, "between_those_O_Å": 2.93, "nearest_O's_metals": "In at 2.12 Å (5 O), W at 2.24 Å (6 O), In at 2.53 Å (6 O)", "Bader_charge_e": 0.6}], "atoms_within_3.5_Å_of_the_moving_H_xyz": "H 0.00 0.00 0.00; O 0.12 -0.93 0.26; O -0.89 1.67 1.16; In -2.14 0.09 0.76; O -1.74 0.92 -1.20; In 1.83 -1.01 -0.99; O 0.61 -0.11 -2.43; O 1.92 1.64 0.23; W -0.91 -2.89 -0.08; O -1.39 -0.66 2.75; O -1.24 -2.30 -1.77; O -2.43 -1.98 0.58; O 1.30 -1.13 2.92; Zn -0.75 1.40 3.01", "imaginary_wavenumber_cm⁻¹": 430, "over_the_lowest_site_eV": {"r²SCAN": 1.18, "HSE06": 1.15, "DD-PBE0": 1.14, "HISS": 1.18, "HSE06, relaxed": 1.17}, "prefactor_from_r²SCAN's_lowest_site_THz": {"100 °C": 9.2, "200 °C": 9.4, "300 °C": 9.6, "400 °C": 9.7}, "share_of_the_network's_resistance_in_r²SCAN": {"100 °C": "67%", "400 °C": "50%"}}, {"step": "the proton turns on its O", "top": "a saddle", "sites": ["In2Zn"], "H_moves_Å": 2.31, "film's_change": {"furthest_move": "O by 0.38 Å"}, "hydrogen": [{"nearest_O_Å": 0.96, "next_O_Å": 2.32, "between_those_O_Å": 3.06, "nearest_O's_metals": "Zn at 1.89 Å (4 O), In at 2.13 Å (5 O)", "Bader_charge_e": 0.53}], "atoms_within_3.5_Å_of_the_moving_H_xyz": "H 0.00 0.00 0.00; O 0.51 0.36 0.73; Zn 1.01 1.98 -0.10; In -0.40 -2.22 -0.35; O 0.55 -1.22 -1.89; O 1.56 -2.23 0.67; In 1.46 -0.73 2.30; O 0.91 1.79 -2.04; O -1.91 1.09 1.89; O -0.85 2.85 -0.08; O -2.90 0.76 -0.52; O -1.57 -2.27 1.35; Zn 2.77 -1.51 -0.73; O -2.23 -1.96 -1.36; In -0.05 0.35 -3.26; W -2.51 2.11 0.62; O -0.29 -1.02 3.33", "imaginary_wavenumber_cm⁻¹": 590, "over_the_lowest_site_eV": {"r²SCAN": 1.2, "HSE06": 1.16, "DD-PBE0": 1.16, "HISS": 1.17, "HSE06, relaxed": 1.18}, "prefactor_from_r²SCAN's_lowest_site_THz": {"100 °C": 43.0, "200 °C": 43.0, "300 °C": 43.0, "400 °C": 43.0}, "share_of_the_network's_resistance_in_r²SCAN": {"100 °C": "26%", "400 °C": "16%"}}, {"step": "the proton moves to another O", "top": "a saddle", "sites": ["In2Zn", "InW"], "H_moves_Å": 3.47, "film's_change": {"furthest_move": "O by 1.11 Å", "move_over_0.5_Å": "2 O", "bonds_broken": "1 In–O and 1 Zn–O", "bonds_made": "1 W–O"}, "hydrogen": [{"nearest_O_Å": 1.078, "next_O_Å": 1.4, "between_those_O_Å": 2.39, "nearest_O's_metals": "W at 1.84 Å (5 O)", "Bader_charge_e": 0.61}], "atoms_within_3.5_Å_of_the_moving_H_xyz": "H 0.00 0.00 0.00; O 0.29 -0.68 0.78; O -0.92 0.92 -0.53; W -0.27 0.42 2.15; O 2.15 -0.08 -0.99; In -1.69 -0.71 -1.54; O 0.15 -0.54 -2.85; In -0.16 2.54 -1.45; O 1.77 1.17 2.05; Zn 2.66 1.27 0.30; O -1.40 -2.54 -0.78; O -0.57 2.21 2.00; O -1.95 -0.12 2.39; O 1.54 2.89 -0.20; W 1.90 -1.08 -2.45; Zn -1.31 -2.84 1.05", "imaginary_wavenumber_cm⁻¹": 410, "over_the_lowest_site_eV": {"r²SCAN": 1.42, "HSE06": 1.4, "DD-PBE0": 1.4, "HISS": 1.43, "HSE06, relaxed": 1.42}, "prefactor_from_r²SCAN's_lowest_site_THz": {"100 °C": 74.0, "200 °C": 44.0, "300 °C": 31.0, "400 °C": 24.0}, "share_of_the_network's_resistance_in_r²SCAN": {"100 °C": "1%", "400 °C": "6%"}}, {"step": "the proton moves to another O", "top": "a saddle", "sites": ["In3", "In2Zn"], "H_moves_Å": 2.09, "film's_change": {"furthest_move": "Zn by 0.30 Å"}, "hydrogen": [{"nearest_O_Å": 1.186, "next_O_Å": 1.28, "between_those_O_Å": 2.41, "nearest_O's_metals": "In at 2.13 Å (6 O), In at 2.19 Å (6 O), In at 2.34 Å (7 O)", "Bader_charge_e": 0.59}], "atoms_within_3.5_Å_of_the_moving_H_xyz": "H 0.00 0.00 0.00; O -0.13 -0.65 -0.99; O -0.29 0.39 1.19; In -1.16 -1.63 0.60; Zn 0.08 2.18 0.73; Zn 2.12 -1.22 0.14; O 0.12 2.19 -1.25; O 0.87 -1.92 1.52; In -0.88 0.77 -2.47; O 2.88 0.60 -0.33; In 0.64 -0.24 3.03; O -2.96 -1.54 -0.54; O 1.95 -2.38 -1.50; In -0.18 -2.69 -2.13; In 2.20 1.79 -1.97", "imaginary_wavenumber_cm⁻¹": 1029, "over_the_lowest_site_eV": {"r²SCAN": 1.24, "HSE06": 1.27, "DD-PBE0": 1.27, "HISS": 1.36, "HSE06, relaxed": 1.29}, "prefactor_from_r²SCAN's_lowest_site_THz": {"100 °C": 1800.0, "200 °C": 650.0, "300 °C": 350.0, "400 °C": 240.0}, "share_of_the_network's_resistance_in_r²SCAN": {"100 °C": "2%", "400 °C": "5%"}, "sets_the_barrier_in": ["r²SCAN", "HSE06", "DD-PBE0", "HISS", "HSE06, relaxed"]}], "long-range_barrier_eV": {"r²SCAN": 1.24, "HSE06": 1.27, "DD-PBE0": 1.27, "HISS": 1.36, "HSE06, relaxed": 1.29}, "its_range_across_methods": {"eV": 0.13, "percent_of_their_mean": 10}, "that_barrier_plus_the_lowest_site's_formation_energy_eV": {"r²SCAN": 0.48, "HSE06": 0.68, "DD-PBE0": 1.03, "HISS": 1.07, "HSE06, relaxed": 0.71}, "level_(+1/−1)_between_the_lowest_forms,_with_H⁻_alone_at_−1,_from_the_conduction_edge_eV": {"r²SCAN": 0.47, "HSE06": 0.3, "DD-PBE0": -0.05, "HISS": -0.09, "HSE06, relaxed": 0.26}, "that_level_with_the_lower_of_H⁻_and_a_hydroxyl_beside_two_trapped_electrons_eV": {"r²SCAN": -0.16, "HSE06": -0.44, "DD-PBE0": -0.79, "HISS": -0.89, "HSE06, relaxed": -0.45}, "methods_agree_on_that_one's_sign": true, "diffusivity": {"100 °C": {"log10_of_D_in_cm²/s": {"r²SCAN": -17.9, "HSE06": -17.6, "DD-PBE0": -17.6, "HISS": -18.1, "HSE06, relaxed": -17.9}, "range_in_decades": 0.5, "log10_of_D_at_the_edge": {"r²SCAN": -21.8, "HSE06": -28.9, "DD-PBE0": -38.2, "HISS": -41.6, "HSE06, relaxed": -29.8}, "proton's_over_deuteron's_in_r²SCAN": 1.6}, "200 °C": {"log10_of_D_in_cm²/s": {"r²SCAN": -14.5, "HSE06": -14.3, "DD-PBE0": -14.3, "HISS": -14.7, "HSE06, relaxed": -14.5}, "range_in_decades": 0.3, "log10_of_D_at_the_edge": {"r²SCAN": -17.4, "HSE06": -23.1, "DD-PBE0": -30.4, "HISS": -33.0, "HSE06, relaxed": -23.8}, "proton's_over_deuteron's_in_r²SCAN": 1.5}, "300 °C": {"log10_of_D_in_cm²/s": {"r²SCAN": -12.3, "HSE06": -12.2, "DD-PBE0": -12.2, "HISS": -12.5, "HSE06, relaxed": -12.3}, "range_in_decades": 0.3, "proton's_over_deuteron's_in_r²SCAN": 1.5}, "400 °C": {"log10_of_D_in_cm²/s": {"r²SCAN": -10.8, "HSE06": -10.7, "DD-PBE0": -10.7, "HISS": -10.9, "HSE06, relaxed": -10.8}, "range_in_decades": 0.2, "log10_of_D_at_the_edge": {"r²SCAN": -12.6, "HSE06": -16.5, "DD-PBE0": -21.7, "HISS": -23.4, "HSE06, relaxed": -17.2}, "proton's_over_deuteron's_in_r²SCAN": 1.5}}, "Arrhenius_fit_of_D": {"activation_energy_eV": {"r²SCAN": 1.19, "HSE06": 1.15, "DD-PBE0": 1.15, "HISS": 1.19, "HSE06, relaxed": 1.18}, "log10_of_D0_in_cm²/s": {"r²SCAN": -1.9, "HSE06": -2.0, "DD-PBE0": -2.1, "HISS": -2.0, "HSE06, relaxed": -2.0}}, "notes": ["The defect was undone at 28 minima of charge +1, and the film gained under 0.05 eV at each."], "run_times": ["rough r²SCAN relaxations of a search, in our DFT code, 34 runs (155 atoms): 33 to 313 s each on 4 vCPUs (AMD EPYC, Intel Xeon).", "rough r²SCAN searches for saddles, from guesses or nudged elastic bands, with their descents, in our DFT code, 357 runs (156 atoms): 99 to 3,518 s each on 4 vCPUs (AMD EPYC, Intel Xeon).", "r²SCAN relaxation and single point, in our DFT code, 6 runs (156 atoms): 354 to 946 s each on 8 vCPUs (AMD EPYC, Intel Xeon).", "single points in HSE06, DD-PBE0, HISS, with the search for lower states, in our DFT code, 13 runs (156 atoms): 44 to 66 s each on one H100.", "HSE06 relaxation and single point, in our DFT code, 6 runs (156 atoms): 24 to 33 s each on one H100.", "the whole cell's rough r²SCAN force constants, by finite differences, in our DFT code, 13 runs (156 atoms): 130 to 159 s each on one H100.", "r²SCAN saddle search and single point, in our DFT code, 7 runs (156 atoms): 223 to 1,054 s each on 8 vCPUs (AMD EPYC, Intel Xeon).", "HSE06 saddle search and single point, in our DFT code, 7 runs (156 atoms): 32 to 47 s each on one H100.", "the molecule H₂ in each method, in our DFT code (2 atoms): 42 s on one H200."]}